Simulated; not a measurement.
{"formula": "ScNiPt6", "space_group": "P4/mmm", "property": "magnetic moments under pressure", "method": {"name": "r²SCAN, from cells of slightly less and more volume with the shape and atoms relaxed, at 0 K", "program": "dft", "known_error": "In our tests of r²SCAN on three strongly magnetic metals, the net moment's fall with pressure was within 12% of the measured one in two of them, but three times too small in YFe₂, and in 29 crystals whose d ln m/d ln V was 1 or more, another meta-GGA found no magnetic order in half, and typically differed by a factor of two in the rest."}, "notes": ["The values leave out spin–orbit coupling.", "The remaining notes are on the crystal's structure and ground state.", "r²SCAN can give a metal moments that are too large, or that the real one lacks, and can choose the wrong order."], "values": {"log_moment_slope_with_log_volume": 1.77, "hydrostatic_bulk_modulus_GPa": 225}, "structure": {"cell": {"a": 3.913, "c": 7.879}, "sites": [["Sc", "1a", 0, 0, 0], ["Ni", "1b", 0, 0, 0.5], ["Pt", "1c", 0.5, 0.5, 0], ["Pt", "1d", 0.5, 0.5, 0.5], ["Pt", "4i", 0, 0.5, 0.2562]], "relaxed_in": "r²SCAN", "starting_structure": "a calculated one from the Alexandria database"}, "ground_state": {"method": "r²SCAN", "program": "dft", "energy_above_hull_meV_per_atom": 21, "magnetic_order": "antiferromagnetic"}, "notes_on_the_results": {"notes": ["With 2% less and more volume (steps of 0.02 in ln V), and the shape and atoms relaxed, in the same magnetic order, the pressure changes by +4.72 and −4.29 GPa, which is a bulk modulus of 225 GPa. Each 1% of volume changes a by 0.33% and c by 0.34%.", "The integral of the spin density's size, which is 0.18 μB per atom, changes by −4.05% when squeezed and by +3.05% when stretched, so d ln m/d ln V is 1.77."]}, "run_times": {"this_property": ["r²SCAN relaxation in a fixed cell, 6 runs (16 atoms, 400 k-points, spin-polarised): from 43 s (1 step) to 89 s (3 steps) on 16 vCPUs (AMD EPYC), summing to 6.4 min."]}}